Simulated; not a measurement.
{"formula": "Zn2As2O7", "space_group": "C2/c", "property": "point defect", "of": {"defect": "N on O's site", "site": ["O", "8f", 0.1306, 0.4986, 0.7728]}, "method": {"name": "HSE06 supercell at one k-point, with the atoms held where r²SCAN left them after a search in PBEsol, and corrected for its size", "program": "VASP 6.6.1, with our DFT code for the band gap and the permittivities, and pydefect 0.10.1 for the correction"}, "notes": ["Charges from +1 to −1 were calculated, in a supercell of 66 atoms whose images lie 8.4 Å apart. There, at one mean-value k-point, away from Γ, VASP relaxed twelve defect structures with PBEsol, and then, with r²SCAN, the best at each charge that the defect held. A relaxation stops, often at its first step in the second functional, once it is predicted to gain under 4 meV more in the first or 8 meV in the second, and that gain is counted. One that runs out of steps may have up to 50 meV left. The size correction (after Kumagai and Oba) uses a static permittivity of 8.3 to 11.3 by axis. Of three sites it is on the one that is lowest at a charge of −1, by 0.18 and 0.47 eV in PBEsol. Its other charges were started only there, and on another site its levels may differ. Of the eleven sites that O has, only three were calculated.", "Each charge's spin was chosen at a k-point that splits degenerate levels, and in PBEsol unless another came close there, so a higher one may be the true one. Only the nearest neighbours are listed, so longer bonds may be left out.", "The remaining notes are on the crystal's structure and ground state.", "The gap in r²SCAN is typically 20 to 30% too narrow, by our tests."], "caution": "Some of these results are doubtful; see the notes after them.", "values": {"host_band_gap_eV": 4.19, "stable_charges": [1, 0, -1], "transition_levels": [{"charges": "+1/0", "above_valence_band_eV": 1.24, "below_conduction_band_eV": 2.96}, {"charges": "0/-1", "above_valence_band_eV": 1.64, "below_conduction_band_eV": 2.55}]}, "structure": {"cell": {"a": 20.171, "b": 8.422, "c": 9.659, "beta": 100.04}, "sites": [["Zn", "8f", 0.0158, 0.1853, 0.0377], ["Zn", "8f", 0.164, 0.3152, 0.1651], ["Zn", "8f", 0.1845, 0.3136, 0.7078], ["As", "8f", 0.0684, 0.4832, 0.8679], ["As", "8f", 0.0984, 0.0017, 0.3135], ["As", "8f", 0.2408, 0.0186, 0.539], ["O", "4e", 0, 0.5942, 0.25], ["O", "8f", 0.0315, 0.0123, 0.8956], ["O", "8f", 0.0517, 0.3473, 0.4411], ["O", "8f", 0.0861, 0.3337, 0.984], ["O", "8f", 0.0925, 0.1597, 0.2056], ["O", "8f", 0.1159, 0.1611, 0.7331], ["O", "8f", 0.1306, 0.4986, 0.7728], ["O", "8f", 0.1603, 0.0617, 0.4535], ["O", "8f", 0.2071, 0.4916, 0.5785], ["O", "8f", 0.2372, 0.1544, 0.1243], ["O", "8f", 0.2443, 0.3263, 0.3517]], "relaxed_in": "r²SCAN", "starting_structure": "a measured one from the Crystallography Open Database"}, "ground_state": {"method": "r²SCAN", "program": "our DFT code", "energy_above_hull_meV_per_atom": 0, "magnetic_order": "none"}, "notes_on_the_results": {"notes": ["VASP then ran HSE06 on three of the defect's structures and on the perfect cell, with the atoms held. Those are the states that were stable in r²SCAN or might become so, and the hybrid hasn't tested any other charge. The valence-band top is the perfect cell's highest level, moved by r²SCAN's step from its k-point to the true top, and the gap of 4.2 eV is HSE06's by our DFT code.", "As the Fermi level rises through the gap, the defect's charge goes from +1 to 0, then −1. (+1/0) lies 1.24 eV above the valence-band top and 2.96 eV below the conduction-band bottom. (0/−1) lies 1.64 eV above the valence-band top and 2.55 eV below the conduction-band bottom.", "Counting from the valence-band top, the study from r²SCAN's energies, in the same gap, has (+1/0) at 1.42 eV; (0/−1) at 1.84 eV.", "At a charge of −1, it has 2 As at 1.75 to 2.06 Å and 2 Zn at 2.04 Å, where O had 1 As at 1.68 Å and 2 Zn at 2.06 Å, and lies 0.5 Å off the site. At a charge of 0, with one unpaired electron and 61% of the atoms' spin on one N, it has 2 As at 1.80 to 2.18 Å and 2 Zn at 2.10 to 2.13 Å, where O had 1 As at 1.68 Å and 2 Zn at 2.06 Å, and lies 0.4 Å off the site. At a charge of +1, with two unpaired electrons and 68% of the atoms' spin on one N, it has 1 As at 1.84 Å and 2 Zn at 2.09 Å, where O had 1 As at 1.68 Å and 2 Zn at 2.06 Å.", "At a charge of +1, HSE06 leaves a force of 1.0 eV/Å, net of any in the perfect cell, on an atom, so that state might gain up to some tenths of an eV by relaxing.", "HSE06 often makes so wide a gap too narrow, by a few tenths of an eV or, in the widest, by over 2 eV, so levels may lie further from one edge or both than is given, and one just inside the true gap may be missed."], "on_the_method": {"known_error": "Only two deep acceptors' levels were checked, which were 0.06 and 0.13 eV deeper than measured."}}, "run_times": {"this_property": ["Our DFT code, r²SCAN single point (66 atoms, 15 k-points): 12 s on 16 vCPUs (AMD EPYC).", "Our DFT code, HSE06 single point with band energies (66 atoms, 9 k-points, bands at 1 k-point): 3.9 min on 32 vCPUs (AMD EPYC).", "Our DFT code, r²SCAN single point with band energies (66 atoms, 30 k-points, bands at 4 k-points): 25 s on 16 vCPUs (AMD EPYC).", "Our DFT code, r²SCAN DFPT Γ-point phonons, permittivity and Born charges with their ground state (66 atoms, 30 k-points, further k-points of its own for the field's response): 12 min on 16 vCPUs (AMD EPYC).", "pydefect, finite-size charge corrections, 13 runs: 2 to 3 s each on 4 vCPUs (AMD EPYC), summing to 31 s.", "Its runs, timed or not, include those on the perfect crystal, and the semilocal search for the defect's structures."]}}